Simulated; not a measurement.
{"formula": "Nd3GaO6", "space_group": "Cmc2_1", "property": "second-order optical susceptibility", "method": {"name": "r²SCAN perturbation theory to third order, for the electrons at low frequency with the ions held", "program": "Our DFT code, with our own scripts for the figures over directions", "known_error": "In our tests on 17 crystals with gaps over 1.5 eV in r²SCAN, a main entry was typically 15% from the one measured with infrared light and at worst 3 times it, in NaNO₂, and small entries were far rougher."}, "notes": ["The response has local fields but no excitons, and keeps r²SCAN's own gap, which is about 4.3 eV on its k-mesh, though a mesh can miss the band edges.", "d is half of χ⁽²⁾, in Voigt's notation with x, y and z along a, b and c. Symmetry, and Kleinman's at low frequency, gives the entries that aren't listed, and all change sign in the inverted crystal.", "A powder's d is Kurtz and Perry's root mean square over orientations, which ignores phase matching. The largest d is a size, without its sign.", "The tests that give the known error had no compound of Nd.", "The remaining notes are on the crystal's structure and ground state.", "Nd is calculated as trivalent, with its 4f electrons held in the core, so their moment and levels are left out. Its PAW file is pslibrary's, regenerated with an added f projector that was set by agreement with VASP.", "The gap in r²SCAN is usually too narrow, but the 4f levels that are left out, above all Pr's and Tb's, can really lie inside a wide gap, and make the real one narrower still."], "structure": {"cell": {"a": 9.224, "b": 11.56, "c": 5.605}, "sites": [["Nd", "4a", 0, 0.1041, 0], ["Nd", "8b", 0.1927, 0.3938, 0.0438], ["Ga", "4a", 0, 0.3081, 0.5778], ["O", "4a", 0, 0.285, 0.2524], ["O", "4a", 0, 0.4577, 0.7074], ["O", "8b", 0.1537, 0.2398, 0.7441], ["O", "8b", 0.1594, 0.0131, 0.2738]], "relaxed_in": "r²SCAN", "starting_structure": "a measured one from the Crystallography Open Database"}, "values": {"powder_d_pm_per_V": 1.45, "largest_d_with_pump_and_harmonic_polarised_alike_pm_per_V": 2.44, "light_polarised_for_that_d": "along c", "d_pm_per_V": {"d33": -2.44, "d31": 1.56, "d32": 1.21}, "refractive_indices_for_light_polarised": {"along a": 1.995, "along b": 1.987, "along c": 2.019}, "miller_ratio_pm_per_V": 0.054}, "ground_state": {"method": "r²SCAN", "program": "our DFT code", "energy_above_hull_meV_per_atom": 0, "magnetic_order_without_4f_moments": "none"}, "notes_on_the_results": {"notes": ["Miller's ratio is the powder's d over the cube of the mean linear susceptibility. The run bounds its own numerical error at 0.05 pm/V in an entry of d."]}, "run_times": {"this_property": ["Our DFT code, r²SCAN DFPT Raman tensors and χ⁽²⁾ with their ground state (20 atoms, 3×3×3 k-mesh, 96-point k-mesh for the field's response in a reduced basis): 9.0 min on 16 vCPUs (AMD EPYC)."]}}